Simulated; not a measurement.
{"formula": "Cs2HBr", "space_group": "R3m", "property": "relaxed structure and formation energy", "method": {"name": "r²SCAN+rVV10", "program": "dft"}, "notes": ["A learned potential took the relaxation's first steps, and DFT finished it. No distortion of lower symmetry was looked for, except any that an order of spins or orbitals brings, so the crystal may be unstable against one.", "The hull is built from a list of measured and predicted phases of these elements, in the same method. Most of those were relaxed by a learned potential and then loosely by DFT, which in a few left the potential's cell as it was.", "The formation energy leaves out zero-point energy, which matters with so much hydrogen.", "A label such as Cs1 counts that element's sites, in the structure's order.", "The formation energy is relative to bcc Cs, H₂ molecules and solid Br₂.", "The gap in r²SCAN+rVV10 is typically 20 to 30% too narrow, by our tests."], "caution": "Some of these results are doubtful; see the notes after them.", "values": {"formation_energy_eV_per_atom": -1.129, "energy_above_hull_meV_per_atom": 51, "cohesive_energy_eV_per_atom": 2.47, "band_gap_eV": 3.26, "gap_is_direct": false, "least_direct_gap_eV": 3.31, "density_g_per_cm3": 3.75, "volume_Å3_per_atom": 38.43, "magnetic_order": "none", "dimensions_of_bonding": 3, "is_polar": true, "nearest_neighbours_Å": {"Cs–H": 3.21, "Cs–Br": 3.56}, "neighbours": {"Cs1": "3 H at 3.22 Å and 3 Br at 3.56 Å [CsH₃Br₃ trigonal prism]", "Cs2": "3 H at 3.21 Å and 3 Br at 3.56 Å [CsH₃Br₃ octahedron, uneven bonds, angles 82 to 93°]", "H": "6 Cs (3 at 3.21 and 3 at 3.22 Å)", "Br": "6 Cs at 3.56 Å"}, "lowest_mixture_of_other_formulas": [{"formula": "CsBr", "space_group": "Pm-3m", "share_of_atoms": 0.5, "formation_energy_eV_per_atom": -2.06, "structure_is_from": "the Materials Project"}, {"formula": "CsH", "space_group": "Pm-3m", "share_of_atoms": 0.5, "formation_energy_eV_per_atom": -0.3, "structure_is_from": "the Materials Project"}], "energy_above_that_mixture_meV_per_atom": 51}, "structure": {"cell": {"a": 4.655, "c": 24.571}, "sites": [["Cs", "3a", 0, 0, 0], ["Cs", "3a", 0, 0, 0.1902], ["H", "3a", 0, 0, 0.5949], ["Br", "3a", 0, 0, 0.762]], "relaxed_in": "r²SCAN+rVV10", "before_relaxation": {"source": "a calculated one from the Alexandria database", "space_group": "R3m", "cell": {"a": 4.779, "c": 24.962}, "sites": [["Cs", "3a", 0, 0, 0], ["Cs", "3a", 0, 0, 0.1879], ["H", "3a", 0, 0, 0.5934], ["Br", "3a", 0, 0, 0.7609]]}}, "notes_on_the_results": {"notes": ["Another structure of this formula, one from Alexandria in space group R-3m, lies 11 meV per atom below the crystal. That structure has a formation energy of −1.141 eV per atom and 38.9 Å³ per atom, and is listed with 4 atoms in its primitive cell. On its own mesh of k-points, that structure's gap is 3.4 eV in r²SCAN+rVV10.", "The CsH in the mixture lies 7 meV per atom below a measured form, which is in space group Fm-3m (COD 9008622).", "No moments survive from a start with parallel spins.", "The band gap is indirect, from a point near k = (0.26, 0.26, 0) to the zone-boundary point k = (0, 0, 1.5). The least direct gap lies at the zone-boundary point k = (0, 0, 1.5). Here k is in the reciprocal axes of the conventional cell."], "on_the_method": {"known_error": "On compounds with a large volume per atom in our tests, it missed measured formation enthalpies by 0.06 eV per atom and volumes by 1.7% on average. Its competing phases and elements may have used any of our builds. Put on one zero, their energies agreed within 0.13 meV per atom in nine of ten, but about one magnetic run in fifty ended in another state."}}, "run_times": {"relaxation_and_ground_state": ["The learned potential PET-MAD, first guess at the structure, which DFT may not use (4 atoms): 15 s on 4 vCPUs (AMD EPYC).", "r²SCAN+rVV10 single point (4 atoms, 64 k-points, spin-polarised): 10 s on 4 vCPUs (Intel Xeon).", "r²SCAN+rVV10 relaxation, 2 runs (4 atoms): 9 s (256 k-points, 2 steps) and 14 s (64 k-points, 6 steps) on 4 vCPUs (Intel Xeon).", "r²SCAN+rVV10 single point with band energies, 2 runs (4 atoms, 64 k-points): 6 s (bands at 14 k-points) and 9 s (bands at 49 k-points) on 4 vCPUs (Intel Xeon).", "Together these used 4.2 vCPU-minutes."]}}